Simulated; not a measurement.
{"formula": "Se2F", "space_group": "P1", "property": "spin–orbit splittings at the band edges", "method": {"name": "r²SCAN with spin–orbit coupling", "program": "dft", "known_error": "In our tests on 11 semiconductors with no atom heavier than tellurium, r²SCAN's split-off energies were typically 5% under the measured ones (in Carrier and Wei, arXiv:cond-mat/0403409), while its gaps are usually too narrow, and its spin splittings have had only one test against measurement (Sakano et al., arXiv:1205.3005)."}, "notes": ["The bands, and so the gap, were made self-consistent with spin–orbit coupling, with no atom moved.", "Coordinates of k are in the reciprocal axes of the conventional cell."], "caution": "Some of these results are doubtful; see the notes after them.", "structure": {"cell": {"a": 3.466, "b": 5.676, "c": 7.127, "alpha": 107.81, "beta": 100.26, "gamma": 106.79}, "sites": [["Se", "1a", 0, 0, 0], ["Se", "1a", 0.311, 0.3367, 0.3917], ["Se", "1a", 0.3323, 0.7014, 0.0279], ["Se", "1a", 0.6788, 0.1078, 0.5139], ["F", "1a", 0.2395, 0.9, 0.5987], ["F", "1a", 0.7956, 0.4401, 0.0642]], "relaxed_in": "r²SCAN+rVV10", "starting_structure": "a calculated one from the Alexandria database"}, "values": {"r²SCAN_gap_without_the_coupling_eV": 0.64, "r²SCAN_gap_with_the_coupling_eV": 0.64, "valence_top_at": "zone-boundary point k = (0.5, 0, −0.5)", "conduction_bottom_at": "near k = (−0.51, 0.45, 0.55)", "valence_spin_splitting_meV": 0, "valence_spin_splitting_coefficient_α_eV_Å": "under 0.05", "conduction_spin_splitting_meV": 5, "conduction_spin_splitting_coefficient_α_eV_Å": 0.07}, "ground_state": {"method": "r²SCAN+rVV10", "program": "dft", "energy_above_hull_meV_per_atom": 129, "magnetic_order": "none"}, "notes_on_the_results": {"notes": ["r²SCAN's gap with the coupling, 0.64 eV, is well under HSE06's with spin–orbit coupling, 1.13, which can make the spin splittings many times too large.", "Without the coupling, neither edge is a threefold level that lies clear of the other bands, so no split-off energy is given.", "Spins at the valence edge: the band's two branches lie within 1 meV of each other. Near the zone-boundary point k = (0.5, 0, −0.5) they have no splitting that is linear in k, or one with a coefficient under 0.05 eV Å. The fit gives about 0.041, which is too small to be resolved here.", "Spins at the conduction edge: the band's two branches lie 5.4 meV apart. The edge lies 0.068 Å⁻¹ from the zone-boundary point k = (−0.5, 0.5, 0.5), where time reversal makes them meet, and 1.6 meV lower than the band there. Near that point they part by 2αk, with a linear coefficient α of 0.07 eV Å roughly along [2 0 −1], under 0.05 roughly along [1 −3 1], and next to nothing at right angles to both. The spins turn the opposite way to k as k goes round the point, in Dresselhaus's pattern. Their component along any one axis makes up at most 88% of their squared length, with each direction of k weighted by its splitting squared. Rashba's pattern makes up 15% of the spins' squared length, with the same weights.", "The remaining notes are on the crystal's structure and ground state.", "The crystal's relaxation moved far from the starting structure.", "At its size, the gap in r²SCAN+rVV10 is typically 20 to 40% too narrow, by our tests, and can be under half the real one."]}, "run_times": {"this_property": ["r²SCAN single point, 2 runs (6 atoms): 16 s (84 k-points) and 34 s (378 k-points) on 4 vCPUs (Intel Xeon).", "r²SCAN single point with band energies (6 atoms, 192 k-points, bands at 556 k-points): 20 s on 16 vCPUs (Intel Xeon).", "r²SCAN single point with band energies, 2 runs (6 atoms, 192 k-points): 25 s (bands at 30 k-points) and 38 s (bands at 46 k-points) on 4 vCPUs (Intel Xeon).", "r²SCAN+SOC single point with band energies (6 atoms, 140 k-points, with a search for the band edges over many further k-points): 35 s on 16 vCPUs (Intel Xeon).", "Together these used 22 vCPU-minutes."]}}